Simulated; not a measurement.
{"formula": "Mg4CoZn", "space_group": "I4/mcm", "property": "electric field gradients and quadrupole couplings", "method": {"name": "r²SCAN", "program": "dft", "known_error": "In our tests on 74 crystals, none a known magnet or with a U, 83 quadrupole couplings lay typically 10% from the measured ones, but small ones can be far off, and in four salts with nearly degenerate d orbitals Fe's Mössbauer splittings were mostly 1.6 to 3 times too large."}, "notes": ["The gradients are for atoms at rest. Vzz is the tensor's principal value of largest size. A coupling is the size of eQVzz/h, for the isotope's tabulated quadrupole moment Q (Stone, IAEA, INDC(NDS)-0833, 2021).", "The gradients are those of the magnetic state, whose order, uneven filling of the orbitals or slight distortion can give a site a gradient or an asymmetry that the structure's symmetry forbids. Where it makes a site's atoms differ, the largest is given. An NQR line leaves out the hyperfine field of that order, which would split it.", "The remaining notes are on the crystal's structure and ground state.", "r²SCAN puts the magnetic metals Cr, Fe and Co too low in energy beside many of their compounds, so one that has been made can seem unstable, most of all where that element is among its competing phases.", "r²SCAN can give a metal moments that are too large, or that the real one lacks, and can choose the wrong order."], "caution": "Some of these results are doubtful; see the notes after them.", "values": {"sites": {"Mg": {"Vzz_1e21_V_per_m2": 1.67, "asymmetry": 0.88, "isotope": "25Mg", "quadrupole_coupling_size_MHz": 8.05, "highest_NQR_line_MHz": 2.17}, "Co": {"Vzz_1e21_V_per_m2": -2.44, "asymmetry": 0.0, "Vzz_axis": "along c (towards a neighbouring Zn)", "isotope": "59Co", "quadrupole_coupling_size_MHz": 24.8, "highest_NQR_line_MHz": 5.32}, "Zn": {"Vzz_1e21_V_per_m2": -6.45, "asymmetry": 0.0, "isotope": "67Zn", "quadrupole_coupling_size_MHz": 19.0, "highest_NQR_line_MHz": 5.71}}}, "structure": {"cell": {"a": 6.367, "c": 11.038}, "sites": [["Mg", "16l", 0.1744, 0.6744, 0.1365], ["Co", "4a", 0, 0, 0.25], ["Zn", "4c", 0, 0, 0]], "relaxed_in": "r²SCAN", "starting_structure": "a calculated one from the Alexandria database"}, "ground_state": {"method": "r²SCAN", "program": "dft", "energy_above_hull_meV_per_atom": 115, "magnetic_order": "antiferromagnetic"}, "notes_on_the_results": {"notes": ["By Löwdin's projections, Co's d orbitals hold 8.20 electrons, and dxy + dx²−y² − (dxz + dyz)/2 − dz² is +0.03, with z along the axis of Vzz. These counts move charge from anions to cations, so they compare only between sites with like neighbours, and to about 0.03 electron. A positive imbalance makes Vzz more positive, but uneven p orbitals, which aren't counted, often outweigh it.", "At Mg and Zn, a coarser mesh of k-points may change the gradient by up to a quarter, or by 0.04 × 10²¹ V/m² where it is small.", "Where the asymmetry is near 1, Vzz's sign and axis say little."]}, "run_times": {"this_property": ["r²SCAN single point with electric field gradients, 2 runs (24 atoms, spin-polarised): 72 s (192 k-points) and 95 s (392 k-points) on 16 vCPUs (AMD EPYC).", "r²SCAN single point (24 atoms, 192 k-points, spin-polarised): 66 s on 16 vCPUs (AMD EPYC).", "Together these used 62 vCPU-minutes."]}}